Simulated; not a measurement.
{"formula": "InGaP2", "space_group": "I-42d", "property": "point defect", "of": {"defect": "P on In's site"}, "method": {"name": "HSE06 supercell at one k-point, with the atoms held where r²SCAN left them after a search in PBEsol, and corrected for its size", "program": "VASP 6.6.1, with our DFT code for the band gap and the permittivities, and pydefect 0.10.1 for the correction", "known_error": "This sort of defect wasn't checked systematically, but donors' levels deeper than 0.1 eV were 0.3 eV from measured ones on average, and anion vacancies' 0.5 eV."}, "notes": ["Charges from +2 to −4 were calculated, in a supercell of 48 atoms whose images lie 10.6 Å apart. There, at one mean-value k-point, away from Γ, VASP relaxed 22 defect structures with PBEsol, and then, with r²SCAN, the best at each charge that the defect held. A relaxation stops, often at its first step in the second functional, once it is predicted to gain under 4 meV more in the first or 8 meV in the second, and that gain is counted. One that runs out of steps may have up to 50 meV left. The size correction (after Kumagai and Oba) uses a static permittivity of 12.1 to 12.2 by axis.", "Only the nearest neighbours are listed, so longer bonds may be left out.", "The remaining notes are on the crystal's structure and ground state.", "The gap in r²SCAN is typically 20 to 30% too narrow, by our tests."], "caution": "The crystal's structure or ground state is in some doubt; see the notes after the results.", "structure": {"cell": {"a": 5.69, "c": 11.279}, "sites": [["In", "4a", 0, 0, 0], ["Ga", "4b", 0, 0, 0.5], ["P", "8d", 0.2771, 0.25, 0.125]], "relaxed_in": "r²SCAN", "starting_structure": "a calculated one from the Alexandria database"}, "values": {"host_band_gap_eV": 1.97, "stable_charges": [2, 1, 0, -1], "transition_levels": [{"charges": "+2/+1", "above_valence_band_eV": 0.89, "below_conduction_band_eV": 1.08}, {"charges": "+1/0", "above_valence_band_eV": 1.16, "below_conduction_band_eV": 0.8}, {"charges": "0/-1", "above_valence_band_eV": 1.77, "below_conduction_band_eV": 0.2}]}, "ground_state": {"method": "r²SCAN", "program": "our DFT code", "energy_above_hull_meV_per_atom": 12, "magnetic_order": "none"}, "notes_on_the_results": {"notes": ["VASP then ran HSE06 on five of the defect's structures and on the perfect cell, with the atoms held. Those are the states that were stable in r²SCAN or might become so, and the hybrid hasn't tested any other charge. The valence-band top is the perfect cell's highest level, moved by r²SCAN's step from its k-point to the true top, and the gap of 2.0 eV is HSE06's by our DFT code.", "As the Fermi level rises through the gap, the defect's charge goes from +2 to +1, then 0, then −1. (+2/+1) lies 0.89 eV above the valence-band top and 1.08 eV below the conduction-band bottom. (+1/0) lies 1.16 eV above the valence-band top and 0.80 eV below the conduction-band bottom. (0/−1) lies 1.77 eV above the valence-band top and 0.20 eV below the conduction-band bottom.", "Counting from the valence-band top, the study from r²SCAN's energies, in the same gap, has (+2/+1) at 0.75 eV; (+1/0) at 1.10 eV; (0/−1) at 1.66 eV.", "At a charge of +2, it has 4 P at 2.27 Å, where In had 4 P at 2.55 Å. At a charge of +1, with one unpaired electron and 66% of the atoms' spin on three P, it has 4 P at 2.29 to 2.47 Å, where In had 4 P at 2.55 Å. At a charge of 0, it has 4 P at 2.32 to 2.56 Å, where In had 4 P at 2.55 Å. At a charge of −1, with one unpaired electron and 57% of the atoms' spin on two P, it has 3 P at 2.24 to 2.35 Å, where In had 4 P at 2.55 Å (of which 1 P is now 3.33 Å away), and lies 1.0 Å off the site.", "The remaining notes are on the crystal's structure and ground state.", "Learned potentials relaxed some other structures of this formula and put them higher, and DFT didn't calculate them, so one may still be lower."]}, "run_times": {"this_property": ["Our DFT code, r²SCAN single point (8 atoms, 75 k-points): 7 s on 4 vCPUs (AMD EPYC).", "Our DFT code, HSE06 single point with band energies (8 atoms, 75 k-points, bands at 3 k-points): 41 s on 16 vCPUs (Intel Xeon).", "Our DFT code, r²SCAN single point with band energies (8 atoms, 5×5×5 k-mesh, bands at 4 k-points): 5 s on 4 vCPUs (AMD EPYC).", "Our DFT code, r²SCAN DFPT Γ-point phonons, permittivity and Born charges with their ground state (8 atoms, 75 k-points, 8×8×8 k-mesh for the density and further k-points of its own for the field's response): 34 s on 16 vCPUs (AMD EPYC).", "pydefect, finite-size charge corrections, 28 runs: 2 to 3 s each on 4 vCPUs, summing to 60 s.", "Its runs, timed or not, include those on the perfect crystal, and the semilocal search for the defect's structures."]}}